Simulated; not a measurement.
{"material": "amorphous Al₆₁Mg₂₃B₁₆ oxynitride with 47% N", "nominal_atomic_percent": {"Al": 28.75, "B": 7.54, "Mg": 10.84, "N": 24.85, "O": 28.02}, "how_its_cells_were_made": "The learned potential PET-MAD-S 1.6 cooled 6 melts of about 102 atoms (starting temperature 3300 to 3900 K) at 91 to 110 K/ps, with its pressure corrected to DFT's, to 45% of their starting temperature, and then to 300 K in a few ps. VASP, in r²SCAN+rVV10 without spin, then relaxed each glass's atoms and volume at 0 K. Springs kept the hot anions from pairing. So fast a quench leaves more disorder than a real glass has, and the composition may really crystallise or unmix.", "cell": "Number 1 of 6. One cell's values scatter about the glass's.", "atoms_in_the_cell": {"Al": 29, "B": 8, "Mg": 11, "N": 25, "O": 29}, "structure": {"method": "A learned potential's quench, last relaxed in r²SCAN+rVV10 by our DFT code.", "cubic_cell_side_angstrom": 10.429, "positions_angstrom": {"Al": [[3.39, 3.62, 6.02], [4.87, 8.36, 0.53], [9.87, 7.84, 6.15], [8.32, 9.14, 0.09], [1.5, 4.01, 3.31], [2.5, 8.82, 6.75], [2.82, 0.15, 9.59], [6.1, 4.75, 2.21], [7.44, 6.42, 10.24], [4.54, 6.41, 6.74], [2.5, 7.68, 9.09], [0.57, 1.78, 1.22], [1.5, 8.94, 4.12], [0.47, 1.31, 4.41], [5.59, 9.97, 3.18], [3.75, 2.82, 10.13], [7.53, 6.08, 7.35], [9.44, 9.98, 2.54], [6.21, 9.82, 9.24], [10.07, 4.96, 1.24], [3.07, 5.84, 1.17], [6.63, 3.57, 9.85], [7.55, 0.54, 4.36], [0.02, 9.77, 8.45], [5.77, 8.99, 6.25], [5.33, 2.05, 2.71], [10.05, 6.94, 9.14], [2.07, 6.56, 4.75], [3.46, 0.56, 5.23]], "B": [[4.32, 4.36, 3.49], [1.62, 4.2, 0.59], [8.53, 3.97, 8.72], [5.23, 3.81, 7.82], [2.74, 2.23, 7.58], [7.73, 6.27, 4.8], [9.9, 5.83, 4.01], [8.59, 1.34, 9.22]], "Mg": [[6.94, 3.45, 5.26], [8.0, 7.14, 2.65], [2.82, 1.09, 2.38], [5.8, 1.57, 7.15], [9.16, 0.99, 6.6], [7.71, 1.62, 1.09], [4.55, 7.12, 3.49], [1.23, 8.8, 0.92], [2.5, 4.93, 8.4], [0.17, 4.02, 6.23], [0.56, 2.7, 8.74]], "N": [[3.19, 7.53, 0.35], [5.59, 3.66, 3.7], [1.15, 2.24, 2.92], [1.92, 9.38, 8.47], [1.43, 5.11, 1.76], [5.16, 3.05, 9.04], [0.43, 3.41, 0.31], [4.26, 4.75, 7.29], [7.66, 0.33, 9.85], [8.18, 2.75, 9.42], [1.89, 3.39, 7.16], [9.82, 1.06, 8.57], [3.76, 1.86, 6.53], [0.7, 5.24, 4.52], [6.65, 8.13, 10.02], [6.81, 0.9, 2.73], [2.64, 1.82, 8.96], [7.42, 5.09, 8.92], [1.24, 7.86, 5.73], [1.73, 0.1, 4.96], [9.08, 6.91, 4.64], [9.99, 8.64, 9.86], [4.31, 0.75, 3.64], [2.86, 4.42, 10.33], [4.33, 5.34, 2.43]], "O": [[6.25, 3.45, 6.99], [6.62, 3.39, 1.18], [0.51, 9.13, 2.68], [1.85, 0.36, 0.74], [1.26, 6.43, 8.83], [6.93, 6.03, 1.4], [2.54, 7.66, 3.41], [3.79, 6.38, 5.18], [9.62, 9.44, 6.85], [5.2, 8.56, 2.26], [6.15, 7.25, 6.8], [3.49, 7.46, 7.66], [6.68, 6.53, 3.99], [4.03, 9.34, 5.92], [9.29, 5.37, 2.81], [9.53, 0.9, 1.41], [9.61, 4.14, 7.94], [3.15, 3.97, 4.22], [10.07, 2.35, 5.51], [7.37, 1.52, 5.76], [6.09, 10.09, 7.54], [4.53, 9.9, 9.99], [4.13, 2.17, 1.32], [6.53, 9.47, 4.71], [9.11, 6.91, 7.57], [9.29, 0.24, 4.15], [9.28, 6.09, 0.1], [7.68, 5.26, 5.76], [8.34, 8.84, 1.84]]}}, "density": {"method": "The volume that VASP's r²SCAN+rVV10 gave after the learned potential's quench.", "known_error": "It was 4% from the measured density (root mean square) in 45 oxide glasses and dense films.", "g_per_cm3": 2.86}, "thermal_conductivity": {"method": "Calculated by the harmonic theory of Allen and Feldman, in r²SCAN+rVV10 without spin, by our plane-wave PAW DFT code. That relaxed the cell's atoms again at its volume, to 0.003 eV/Å, and found its force constants by perturbation theory, at 500 eV and Γ. They were interpolated to 4×4×4 wavevectors, with the long-ranged forces of the Born charges. A mode's diffusivity sums its couplings to the others by the heat flux, and we gave that sum's delta function a Gaussian's standard deviation of 1.6 meV, which is four spacings of the lower half of the modes. The modes have Bose–Einstein statistics, and the structure is frozen at every temperature. Anharmonicity, the long free paths of sound waves, any electrons' heat and a film's interfaces are left out.", "known_error": "It usually reads low, and it failed its check on films. For about 55 bulk oxide glasses at room temperature, it gave a median 0.8 of the measured value, and 0.65 to 1.1 for eight in ten. About a quarter of those were measured as diffusivities, which we multiplied by our own heat capacities. For 19 oxide and nitride films the median was 0.8 too, but that range was 0.5 to 1.6, and it predicted the changes between one laboratory's films no better than assuming none. In–Zn and In–Ga–Zn oxides read 0.45 to 0.75, and no oxide of Hf or Zr could be checked. Other temperatures are nearly unchecked, and the cold values can be much lower still, as Si₃N₄'s was at 100 K.", "cautions": ["Some of these results are doubtful; see the notes after them."], "at_300_k_w_per_m_k": 1.31, "along_x_y_and_z_at_300_k_w_per_m_k": [1.22, 1.32, 1.39], "by_temperature_w_per_m_k": {"100 K": 0.542, "150 K": 0.838, "200 K": 1.05, "250 K": 1.2, "300 K": 1.31, "400 K": 1.45, "500 K": 1.53, "600 K": 1.57}, "notes_on_the_results": {"cautions": ["In this cell, halving or doubling the Gaussian changes the value at 100 K by 11%."]}}, "dielectric_response": {"method": "Perturbation theory in r²SCAN+rVV10 by our DFT code, on a shifted 2×2×2 mesh, with the ions' part from the harmonic modes at Γ. One soft mode can dominate that part in a cell.", "known_error": "These weren't themselves checked against measurements. In 356 oxide cells both constants were a median 2% above those of a method in VASP, whose static constant erred by about 25% against measured oxides. That one was 1.6 to 1.8 times too high for five of nine films with much La or Zr, and only 0.4 to 0.6 of the four highest measured constants, those of Nb₂O₅, SrTa₂O₆, LaLuO₃ and a bismuth borate.", "electronic_dielectric_constant": 3.35, "static_dielectric_constant": 8.83, "mean_born_charges_e": {"Al": 2.58, "B": 1.87, "Mg": 2.02, "N": -2.21, "O": -1.95}}, "run_times": ["r²SCAN+rVV10 relaxation, perturbation theory with a field and Allen–Feldman sums in our DFT code (102 atoms): 407 s on 16 vCPUs (AMD EPYC)."]}